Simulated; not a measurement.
{"material": "amorphous Al₀.₉Sr₀.₁O₁.₄₅ on Si", "family": "amorphous insulators on silicon, germanium and other cubic channels", "design": {"channel": "Si", "host": "Al", "guest": "Sr", "share": 0.1, "nitrogen": 0}, "what": "one periodic stack of amorphous Al₀.₉Sr₀.₁O₁.₄₅ and Si(001), with two interfaces", "formula": "Al48Sr5O93Si88", "method": "A stack is periodic, with two abrupt interfaces on Si(001), and has no native oxide, interlayer, hydrogen or fixed charge. The insulator has just enough extra anions to take the electrons of the faces' cut bonds. The insulator was melted and quenched between the faces by the learned potential PET-MAD, with every mass set to 25 u, under restraints that keep the channel whole, its back bonds free of anions, the anions apart and the film unpolarised. Then r²SCAN relaxed it for up to about eight steps at one k-point, with the channel's inner planes held, and lined up the two sides by the potentials at their atoms. The insulator's edges are medians over 6 cells of the glass alone, which PET-MAD quenched and r²SCAN relaxed. They are from PBE0 with 1/ε∞ of exact exchange, in one snapshot of PET-MAD's zero-point and 300 K vibrations. The channel's edges are HSE06's at r²SCAN's lattice, with the valence edge raised as spin–orbit coupling raises r²SCAN's. The code is our DFT code, but for the channel's lattice and spin–orbit shift and the glass's ε∞, which are VASP's.", "check_against_measurements": {"summary": "This method failed its check, against internal photoemission from one group on 12 channels and photoemission from seven groups on silicon. Between channels, a change in the insulator's conduction edge over the channel's valence edge was 0.68 eV off (root mean square), where 0.5 was allowed and predicting no change gives 0.70. A change of insulator was 0.69 eV off for electrons, against 0.64, and 0.87 for holes, against 0.92. Without silica, both were about twice as far off as predicting no change. Against internal photoemission, the conduction edges of insulators other than silica lay 0.5 eV too low on silicon, on average, and 0.5 eV too high on germanium. Barriers for holes were 0.7 eV too high on average, and Al₂O₃'s and HfO₂'s on silicon 0.9 to 2.3 eV too high. Nine of the alloy channels weren't compared, SiGe among them. The channel's gap, which the barrier for electrons subtracts, is unchecked, as are the density, the permittivity and the bonds.", "properties": {}}, "caveats": ["The potential feels no long-range field, and it sets where the ions near the interface end up, and so the interface's dipole. Melting eight pairs again in r²SCAN moved their mean barriers by up to 0.7 eV, and the standard errors leave that out.", "A stack has a gap if r²SCAN gives it over 0.3 eV at its one k-point. The others are averaged in, and the mean is unsound if they are the majority.", "By our own rule, a cell is partly crystallised if its cations' strongest Bragg peak is over half a perfect crystal's. Glassy ones have 0.15 to 0.4 of it, and some lie between.", "The hybrid's gaps of these glasses can miss those of real films by about 2 eV either way. Silica's is 9.9 eV against a measured 8.9 (Afanas'ev and Stesmans, 2000)."], "why_null": "On silicon, melts by this potential put the conduction edges of Al₂O₃, AlN and ZrO₂ 0.9 to 1.7 eV below those from internal photoemission, so such melts' barriers are left null where the cations are mostly Al or mostly Zr.", "against_photoemission": "This very pair wasn't compared. In the check's Al₂O₃ on Si, the insulator's conduction edge over the channel's valence edge is 1.37 eV below the median of 4 series of measurements (whose values span 0.6 eV), and the barrier for holes is 1.87 eV above the median of 6 series of measurements (whose values span 1.0 eV). This design may miss by another amount.", "this_stack": {"electron_barrier_ev": null, "hole_barrier_ev": null, "r2scan_gap_at_one_k_point_ev": 1.101}, "mean_of_all_stacks": {"electron_barrier_ev": null, "hole_barrier_ev": null, "percent_with_a_gap": 100.0}, "partly_crystallised": false, "strongest_bragg_peak_of_the_cations": 0.206, "mean_atom_of_the_channel_faces": {"bonds_to_insulator_anions": 2.0, "bonds_to_insulator_cations": 0.0, "bonds_along_the_face": 0.0, "share_with_under_four_bonds": 0.0}, "largest_force_left_ev_angstrom": 0.051, "quench_ps": 13.8, "structure_from_learned_potential": {"lattice_angstrom": [[10.88, 0.0, 0.0], [0.0, 10.88, 0.0], [0.0, 0.0, 31.954]], "sites_fractional": [["Si", 0.9567, 0.9852, 0.4314], ["Si", 0.284, 0.264, 0.4319], ["Si", 0.9735, 0.4792, 0.4299], ["Si", 0.2674, 0.774, 0.4231], ["Si", 0.4805, 0.9725, 0.4239], ["Si", 0.7371, 0.2999, 0.4332], ["Si", 0.467, 0.4931, 0.42], ["Si", 0.7722, 0.7592, 0.4274], ["Si", 0.1262, 0.3697, 0.3903], ["Si", 0.3757, 0.1226, 0.3841], ["Si", 0.1168, 0.8882, 0.3872], ["Si", 0.3619, 0.6315, 0.3787], ["Si", 0.6172, 0.3884, 0.3809], ["Si", 0.8509, 0.1344, 0.3912], ["Si", 0.6264, 0.8658, 0.3841], ["Si", 0.8814, 0.624, 0.384], ["Si", 0.9964, 0.2464, 0.3457], ["Si", 0.2457, 0.0035, 0.3416], ["Si", 0.0036, 0.7532, 0.3421], ["Si", 0.2401, 0.4935, 0.3412], ["Si", 0.5, 0.2486, 0.341], ["Si", 0.7467, 0.001, 0.3429], ["Si", 0.5017, 0.7475, 0.3396], ["Si", 0.7527, 0.5052, 0.3402], ["Si", 0.125, 0.125, 0.2979], ["Si", 0.375, 0.375, 0.2979], ["Si", 0.125, 0.625, 0.2979], ["Si", 0.375, 0.875, 0.2979], ["Si", 0.625, 0.125, 0.2979], ["Si", 0.875, 0.375, 0.2979], ["Si", 0.625, 0.625, 0.2979], ["Si", 0.875, 0.875, 0.2979], ["Si", 0.0, 0.0, 0.2554], ["Si", 0.25, 0.25, 0.2554], ["Si", 0.0, 0.5, 0.2554], ["Si", 0.25, 0.75, 0.2554], ["Si", 0.5, 0.0, 0.2554], ["Si", 0.75, 0.25, 0.2554], ["Si", 0.5, 0.5, 0.2554], ["Si", 0.75, 0.75, 0.2554], ["Si", 0.125, 0.375, 0.2128], ["Si", 0.375, 0.125, 0.2128], ["Si", 0.125, 0.875, 0.2128], ["Si", 0.375, 0.625, 0.2128], ["Si", 0.625, 0.375, 0.2128], ["Si", 0.875, 0.125, 0.2128], ["Si", 0.625, 0.875, 0.2128], ["Si", 0.875, 0.625, 0.2128], ["Si", 0.0, 0.25, 0.1702], ["Si", 0.25, 0.0, 0.1702], ["Si", 0.0, 0.75, 0.1702], ["Si", 0.25, 0.5, 0.1702], ["Si", 0.5, 0.25, 0.1702], ["Si", 0.75, 0.0, 0.1702], ["Si", 0.5, 0.75, 0.1702], ["Si", 0.75, 0.5, 0.1702], ["Si", 0.125, 0.125, 0.1277], ["Si", 0.375, 0.375, 0.1277], ["Si", 0.125, 0.625, 0.1277], ["Si", 0.375, 0.875, 0.1277], ["Si", 0.625, 0.125, 0.1277], ["Si", 0.875, 0.375, 0.1277], ["Si", 0.625, 0.625, 0.1277], ["Si", 0.875, 0.875, 0.1277], ["Si", 0.0016, 0.9998, 0.0833], ["Si", 0.2502, 0.2509, 0.0856], ["Si", 0.9935, 0.5047, 0.0869], ["Si", 0.2532, 0.7477, 0.0848], ["Si", 0.4962, 0.0037, 0.0886], ["Si", 0.7554, 0.2484, 0.0838], ["Si", 0.5024, 0.5, 0.0828], ["Si", 0.7515, 0.7488, 0.0846], ["Si", 0.1299, 0.39, 0.0473], ["Si", 0.3689, 0.1162, 0.0446], ["Si", 0.1233, 0.8669, 0.0419], ["Si", 0.3861, 0.6343, 0.0392], ["Si", 0.6291, 0.3713, 0.0405], ["Si", 0.89, 0.1325, 0.0381], ["Si", 0.6328, 0.8945, 0.0484], ["Si", 0.8646, 0.6123, 0.0405], ["Si", 0.018, 0.2804, 0.999], ["Si", 0.2776, 0.9632, 0.0013], ["Si", 0.9999, 0.7288, 0.0016], ["Si", 0.2205, 0.5387, 0.0039], ["Si", 0.5058, 0.2281, 0.0046], ["Si", 0.7246, 0.0382, 0.0014], ["Si", 0.5123, 0.7839, 0.0034], ["Si", 0.7782, 0.4562, 0.9924], ["O", 0.6215, 0.4894, 0.5295], ["O", 0.2191, 0.5469, 0.7474], ["O", 0.1469, 0.861, 0.8817], ["O", 0.6225, 0.1442, 0.9841], ["O", 0.2604, 0.4739, 0.9582], ["Al", 0.11, 0.7038, 0.8619], ["O", 0.688, 0.8187, 0.6041], ["O", 0.0592, 0.1452, 0.7301], ["O", 0.7341, 0.5162, 0.7248], ["O", 0.6373, 0.0253, 0.5448], ["O", 0.6664, 0.2902, 0.5773], ["Al", 0.1435, 0.2857, 0.6168], ["O", 0.8367, 0.9722, 0.7219], ["Al", 0.6761, 0.2267, 0.7298], ["O", 0.4698, 0.7101, 0.6679], ["O", 0.6404, 0.5848, 0.805], ["Al", 0.4044, 0.3974, 0.8644], ["O", 0.8226, 0.2143, 0.5244], ["O", 0.8365, 0.2786, 0.7254], ["Al", 0.3028, 0.7822, 0.7841], ["O", 0.9183, 0.2203, 0.8797], ["O", 0.9607, 0.5037, 0.7045], ["O", 0.3162, 0.6956, 0.5372], ["Al", 0.2063, 0.8824, 0.693], ["Al", 0.7431, 0.8699, 0.8531], ["O", 0.9566, 0.6983, 0.8517], ["Al", 0.3388, 0.7147, 0.6299], ["O", 0.867, 0.8684, 0.4448], ["O", 0.122, 0.2511, 0.9616], ["O", 0.3779, 0.9939, 0.8879], ["O", 0.7247, 0.687, 0.4684], ["O", 0.6953, 0.1505, 0.8433], ["Sr", 0.3416, 0.4619, 0.6807], ["Al", 0.4718, 0.8122, 0.7108], ["O", 0.8997, 0.6426, 0.6088], ["Al", 0.3536, 0.5305, 0.7791], ["Sr", 0.7106, 0.2557, 0.9126], ["Al", 0.272, 0.3103, 0.9473], ["O", 0.4243, 0.5202, 0.8976], ["O", 0.9841, 0.0555, 0.5584], ["O", 0.113, 0.6343, 0.9874], ["Al", 0.9472, 0.0638, 0.6123], ["Al", 0.9157, 0.873, 0.6859], ["O", 0.5757, 0.8684, 0.8359], ["O", 0.5079, 0.5447, 0.4664], ["O", 0.568, 0.7648, 0.528], ["O", 0.3775, 0.8684, 0.4389], ["O", 0.9227, 0.9107, 0.6317], ["Al", 0.312, 0.135, 0.8653], ["Al", 0.9661, 0.2533, 0.7573], ["O", 0.916, 0.134, 0.7903], ["Al", 0.9343, 0.7649, 0.8034], ["O", 0.3179, 0.9245, 0.8105], ["O", 0.2142, 0.7725, 0.6546], ["Al", 0.617, 0.4816, 0.7634], ["Al", 0.6003, 0.7408, 0.797], ["O", 0.6285, 0.0866, 0.7479], ["O", 0.3221, 0.4271, 0.8197], ["O", 0.4045, 0.8853, 0.9902], ["Al", 0.414, 0.82, 0.5448], ["O", 0.1642, 0.5705, 0.8851], ["O", 0.7973, 0.1331, 0.6133], ["O", 0.3969, 0.3693, 0.4416], ["O", 0.2103, 0.2949, 0.6688], ["O", 0.6212, 0.747, 0.9705], ["Al", 0.6729, 0.9501, 0.7259], ["O", 0.0641, 0.2989, 0.5155], ["Sr", 0.0862, 0.3648, 0.8533], ["Al", 0.2932, 0.5422, 0.5588], ["O", 0.72, 0.4703, 0.9466], ["Al", 0.294, 0.5908, 0.9161], ["Al", 0.1564, 0.9337, 0.8294], ["Al", 0.5027, 0.3887, 0.5003], ["Al", 0.4524, 0.9703, 0.8375], ["Al", 0.4973, 0.0721, 0.5128], ["O", 0.6611, 0.3228, 0.4783], ["O", 0.0548, 0.1504, 0.6383], ["O", 0.2097, 0.6924, 0.4592], ["Al", 0.7186, 0.2761, 0.63], ["O", 0.6267, 0.3185, 0.7742], ["O", 0.3256, 0.7407, 0.9274], ["O", 0.4162, 0.2721, 0.9668], ["O", 0.0202, 0.9136, 0.7964], ["O", 0.2552, 0.2118, 0.4776], ["O", 0.444, 0.1355, 0.8299], ["Al", 0.8277, 0.4109, 0.694], ["O", 0.7688, 0.9749, 0.9578], ["O", 0.959, 0.6524, 0.7636], ["O", 0.728, 0.7781, 0.8968], ["O", 0.298, 0.2822, 0.8917], ["O", 0.5546, 0.344, 0.8601], ["O", 0.053, 0.8967, 0.7134], ["O", 0.4682, 0.4886, 0.7432], ["Al", 0.1555, 0.1502, 0.6843], ["Al", 0.5593, 0.8207, 0.636], ["Al", 0.7398, 0.3714, 0.5312], ["O", 0.0085, 0.5317, 0.4752], ["O", 0.5481, 0.0379, 0.4626], ["O", 0.8729, 0.4533, 0.5484], ["Al", 0.6105, 0.627, 0.4994], ["O", 0.8978, 0.3612, 0.9827], ["O", 0.4219, 0.6811, 0.7944], ["Al", 0.2807, 0.886, 0.9149], ["O", 0.8641, 0.3773, 0.4407], ["Sr", 0.6349, 0.5798, 0.887], ["O", 0.3212, 0.8236, 0.7308], ["O", 0.6458, 0.2765, 0.6784], ["Al", 0.1656, 0.6921, 0.5109], ["O", 0.4345, 0.8184, 0.6004], ["O", 0.3292, 0.5641, 0.6113], ["O", 0.1654, 0.0903, 0.8498], ["O", 0.7728, 0.7996, 0.8038], ["O", 0.2542, 0.0295, 0.6853], ["O", 0.8177, 0.4028, 0.6391], ["O", 0.0812, 0.8147, 0.5253], ["O", 0.2438, 0.2466, 0.5777], ["O", 0.9151, 0.7807, 0.9636], ["O", 0.5886, 0.8195, 0.7489], ["Al", 0.9732, 0.9214, 0.5249], ["Al", 0.5794, 0.2325, 0.8201], ["Al", 0.6772, 0.8674, 0.5499], ["O", 0.0275, 0.386, 0.7793], ["Al", 0.9783, 0.0103, 0.7526], ["O", 0.1729, 0.744, 0.8124], ["Al", 0.8525, 0.1236, 0.8409], ["O", 0.8564, 0.9772, 0.864], ["O", 0.8387, 0.8544, 0.548], ["O", 0.4645, 0.2296, 0.5198], ["O", 0.0522, 0.4087, 0.6044], ["O", 0.574, 0.9171, 0.6803], ["Al", 0.2988, 0.2687, 0.5284], ["Al", 0.9162, 0.4873, 0.6026], ["Al", 0.7588, 0.8129, 0.9479], ["Al", 0.8521, 0.7868, 0.6017], ["Al", 0.0611, 0.5214, 0.7501], ["Al", 0.8569, 0.6267, 0.7213], ["O", 0.9818, 0.0357, 0.4813], ["O", 0.2182, 0.9847, 0.9546], ["O", 0.359, 0.4275, 0.5273], ["O", 0.3924, 0.9672, 0.5298], ["Al", 0.023, 0.4504, 0.5232], ["O", 0.8229, 0.7468, 0.6898], ["Sr", 0.0061, 0.0297, 0.9179], ["Al", 0.7299, 0.1459, 0.5623], ["Al", 0.9773, 0.1706, 0.517], ["O", 0.1391, 0.5532, 0.5404]]}, "structure_after_r2scan": {"lattice_angstrom": [[10.88, 0.0, 0.0], [0.0, 10.88, 0.0], [0.0, 0.0, 31.954]], "sites_fractional": [["Si", 0.9576, 0.9824, 0.429], ["Si", 0.285, 0.2616, 0.4295], ["Si", 0.9751, 0.4793, 0.4269], ["Si", 0.2679, 0.7744, 0.4211], ["Si", 0.4826, 0.971, 0.4218], ["Si", 0.7401, 0.2984, 0.4304], ["Si", 0.4678, 0.4912, 0.4184], ["Si", 0.7733, 0.7564, 0.4249], ["Si", 0.1271, 0.3681, 0.3893], ["Si", 0.3772, 0.1214, 0.3829], ["Si", 0.117, 0.8887, 0.3861], ["Si", 0.3625, 0.6313, 0.3779], ["Si", 0.6177, 0.388, 0.3795], ["Si", 0.8517, 0.133, 0.3902], ["Si", 0.6274, 0.8641, 0.383], ["Si", 0.8828, 0.6235, 0.3819], ["Si", 0.9966, 0.2462, 0.3447], ["Si", 0.2466, 0.0028, 0.3407], ["Si", 0.0047, 0.7539, 0.341], ["Si", 0.2409, 0.4927, 0.3406], ["Si", 0.4997, 0.2484, 0.3399], ["Si", 0.7471, 0.9999, 0.342], ["Si", 0.5018, 0.7471, 0.3389], ["Si", 0.7529, 0.5049, 0.3391], ["Si", 0.125, 0.125, 0.2979], ["Si", 0.375, 0.375, 0.2979], ["Si", 0.125, 0.625, 0.2979], ["Si", 0.375, 0.875, 0.2979], ["Si", 0.625, 0.125, 0.2979], ["Si", 0.875, 0.375, 0.2979], ["Si", 0.625, 0.625, 0.2979], ["Si", 0.875, 0.875, 0.2979], ["Si", 0.0, 0.0, 0.2554], ["Si", 0.25, 0.25, 0.2554], ["Si", 0.0, 0.5, 0.2554], ["Si", 0.25, 0.75, 0.2554], ["Si", 0.5, 0.0, 0.2554], ["Si", 0.75, 0.25, 0.2554], ["Si", 0.5, 0.5, 0.2554], ["Si", 0.75, 0.75, 0.2554], ["Si", 0.125, 0.375, 0.2128], ["Si", 0.375, 0.125, 0.2128], ["Si", 0.125, 0.875, 0.2128], ["Si", 0.375, 0.625, 0.2128], ["Si", 0.625, 0.375, 0.2128], ["Si", 0.875, 0.125, 0.2128], ["Si", 0.625, 0.875, 0.2128], ["Si", 0.875, 0.625, 0.2128], ["Si", 0.0, 0.25, 0.1702], ["Si", 0.25, 0.0, 0.1702], ["Si", 0.0, 0.75, 0.1702], ["Si", 0.25, 0.5, 0.1702], ["Si", 0.5, 0.25, 0.1702], ["Si", 0.75, 0.0, 0.1702], ["Si", 0.5, 0.75, 0.1702], ["Si", 0.75, 0.5, 0.1702], ["Si", 0.125, 0.125, 0.1277], ["Si", 0.375, 0.375, 0.1277], ["Si", 0.125, 0.625, 0.1277], ["Si", 0.375, 0.875, 0.1277], ["Si", 0.625, 0.125, 0.1277], ["Si", 0.875, 0.375, 0.1277], ["Si", 0.625, 0.625, 0.1277], ["Si", 0.875, 0.875, 0.1277], ["Si", 0.0024, 0.9984, 0.083], ["Si", 0.2516, 0.2494, 0.0854], ["Si", 0.9941, 0.5036, 0.0866], ["Si", 0.2535, 0.747, 0.0843], ["Si", 0.4971, 0.0024, 0.0881], ["Si", 0.7552, 0.2481, 0.0833], ["Si", 0.5025, 0.4996, 0.0824], ["Si", 0.7523, 0.7476, 0.0843], ["Si", 0.1303, 0.3878, 0.047], ["Si", 0.3689, 0.1145, 0.0437], ["Si", 0.1235, 0.8657, 0.0409], ["Si", 0.3852, 0.6328, 0.0382], ["Si", 0.6282, 0.3701, 0.0396], ["Si", 0.8897, 0.1304, 0.0374], ["Si", 0.6326, 0.8913, 0.0475], ["Si", 0.8649, 0.6107, 0.0397], ["Si", 0.0179, 0.2793, 0.9988], ["Si", 0.2782, 0.9613, 0.9999], ["Si", 0.0008, 0.7263, 0.0006], ["Si", 0.219, 0.5361, 0.0029], ["Si", 0.5068, 0.2249, 0.0037], ["Si", 0.7251, 0.0345, 0.0003], ["Si", 0.5114, 0.7827, 0.002], ["Si", 0.7786, 0.4536, 0.9919], ["O", 0.629, 0.4837, 0.5277], ["O", 0.2198, 0.5377, 0.746], ["O", 0.148, 0.8553, 0.88], ["O", 0.6224, 0.1395, 0.9831], ["O", 0.2605, 0.4693, 0.9575], ["Al", 0.1127, 0.6967, 0.8606], ["O", 0.694, 0.8069, 0.6016], ["O", 0.0636, 0.1358, 0.7278], ["O", 0.7335, 0.5073, 0.7227], ["O", 0.6428, 0.0176, 0.5431], ["O", 0.6724, 0.2839, 0.5753], ["Al", 0.1518, 0.2748, 0.6145], ["O", 0.8408, 0.9592, 0.72], ["Al", 0.6826, 0.219, 0.7293], ["O", 0.4748, 0.6987, 0.6655], ["O", 0.6421, 0.5767, 0.8032], ["Al", 0.4062, 0.3906, 0.8637], ["O", 0.8253, 0.2079, 0.5218], ["O", 0.8418, 0.2698, 0.726], ["Al", 0.3057, 0.7746, 0.7825], ["O", 0.9198, 0.2123, 0.8782], ["O", 0.9602, 0.4892, 0.7038], ["O", 0.3211, 0.688, 0.5352], ["Al", 0.2117, 0.8725, 0.691], ["Al", 0.7454, 0.862, 0.8513], ["O", 0.96, 0.6904, 0.8495], ["Al", 0.3444, 0.7053, 0.6272], ["O", 0.8685, 0.8653, 0.442], ["O", 0.1213, 0.2486, 0.961], ["O", 0.3777, 0.9865, 0.886], ["O", 0.7273, 0.6831, 0.4658], ["O", 0.6986, 0.1452, 0.8407], ["Sr", 0.3382, 0.4575, 0.6798], ["Al", 0.4764, 0.8004, 0.7088], ["O", 0.9116, 0.6357, 0.6047], ["Al", 0.3552, 0.5218, 0.7778], ["Sr", 0.7141, 0.25, 0.9122], ["Al", 0.2726, 0.3055, 0.9471], ["O", 0.4235, 0.5141, 0.8963], ["O", 0.9867, 0.05, 0.5561], ["O", 0.1122, 0.6308, 0.9852], ["Al", 0.9527, 0.0554, 0.6104], ["Al", 0.9207, 0.8612, 0.6839], ["O", 0.5775, 0.8613, 0.8338], ["O", 0.5122, 0.5384, 0.465], ["O", 0.5729, 0.7585, 0.5257], ["O", 0.378, 0.8688, 0.4366], ["O", 0.9262, 0.9027, 0.6296], ["Al", 0.3133, 0.1288, 0.8643], ["Al", 0.973, 0.2436, 0.7564], ["O", 0.9217, 0.1234, 0.7888], ["Al", 0.937, 0.7562, 0.8015], ["O", 0.3203, 0.9182, 0.808], ["O", 0.2207, 0.7632, 0.6523], ["Al", 0.6174, 0.4737, 0.7617], ["Al", 0.6027, 0.7322, 0.7954], ["O", 0.6309, 0.0777, 0.7435], ["O", 0.3272, 0.417, 0.818], ["O", 0.4044, 0.8836, 0.9872], ["Al", 0.4191, 0.8125, 0.5427], ["O", 0.1659, 0.562, 0.8831], ["O", 0.8039, 0.1273, 0.6112], ["O", 0.396, 0.3677, 0.4383], ["O", 0.2201, 0.2827, 0.6659], ["O", 0.6174, 0.7453, 0.9679], ["Al", 0.6764, 0.9399, 0.7235], ["O", 0.0628, 0.2948, 0.51], ["Sr", 0.0884, 0.3546, 0.8531], ["Al", 0.2968, 0.534, 0.5564], ["O", 0.7212, 0.4654, 0.9455], ["Al", 0.2935, 0.5838, 0.9151], ["Al", 0.1586, 0.9274, 0.8279], ["Al", 0.5109, 0.3833, 0.4991], ["Al", 0.4536, 0.9634, 0.836], ["Al", 0.5034, 0.0646, 0.5111], ["O", 0.666, 0.3193, 0.476], ["O", 0.0618, 0.1409, 0.6359], ["O", 0.2135, 0.6912, 0.4575], ["Al", 0.7283, 0.2721, 0.6274], ["O", 0.6268, 0.3103, 0.7727], ["O", 0.3233, 0.7342, 0.9256], ["O", 0.4186, 0.2678, 0.9651], ["O", 0.0244, 0.9039, 0.7939], ["O", 0.2617, 0.2067, 0.4754], ["O", 0.4457, 0.1293, 0.8286], ["Al", 0.8228, 0.3968, 0.6922], ["O", 0.7679, 0.9723, 0.956], ["O", 0.9609, 0.6438, 0.7615], ["O", 0.7307, 0.7726, 0.8955], ["O", 0.2994, 0.2755, 0.891], ["O", 0.5567, 0.3378, 0.8594], ["O", 0.0581, 0.8881, 0.7107], ["O", 0.4688, 0.4808, 0.7413], ["Al", 0.1619, 0.1399, 0.6822], ["Al", 0.5659, 0.8077, 0.6339], ["Al", 0.747, 0.3654, 0.5296], ["O", 0.0087, 0.5327, 0.4723], ["O", 0.5525, 0.0332, 0.4607], ["O", 0.8811, 0.4455, 0.5466], ["Al", 0.6161, 0.6208, 0.4974], ["O", 0.899, 0.3599, 0.9814], ["O", 0.4243, 0.6729, 0.7925], ["Al", 0.2806, 0.8806, 0.914], ["O", 0.8656, 0.378, 0.4376], ["Sr", 0.6329, 0.5759, 0.8878], ["O", 0.3256, 0.8132, 0.7288], ["O", 0.6654, 0.2802, 0.6776], ["Al", 0.1704, 0.6869, 0.5091], ["O", 0.4417, 0.8081, 0.5981], ["O", 0.3338, 0.5551, 0.6088], ["O", 0.1684, 0.0846, 0.8472], ["O", 0.7754, 0.7911, 0.8022], ["O", 0.26, 0.019, 0.6829], ["O", 0.8273, 0.3976, 0.6364], ["O", 0.0872, 0.8097, 0.5243], ["O", 0.247, 0.2346, 0.574], ["O", 0.9158, 0.7794, 0.9623], ["O", 0.5927, 0.8096, 0.7468], ["Al", 0.9784, 0.9156, 0.5228], ["Al", 0.5803, 0.2276, 0.8194], ["Al", 0.6827, 0.8596, 0.5478], ["O", 0.0332, 0.3761, 0.7787], ["Al", 0.9827, 0.0009, 0.7506], ["O", 0.1772, 0.7362, 0.8114], ["Al", 0.8555, 0.1163, 0.8393], ["O", 0.8586, 0.9694, 0.8616], ["O", 0.8441, 0.8474, 0.5456], ["O", 0.4727, 0.2227, 0.5175], ["O", 0.0635, 0.4006, 0.6034], ["O", 0.5796, 0.9041, 0.6779], ["Al", 0.3084, 0.2602, 0.526], ["Al", 0.9283, 0.4799, 0.6008], ["Al", 0.7581, 0.8095, 0.9469], ["Al", 0.8588, 0.7784, 0.5992], ["Al", 0.0614, 0.5113, 0.7491], ["Al", 0.859, 0.614, 0.7193], ["O", 0.9865, 0.0292, 0.479], ["O", 0.2175, 0.9813, 0.953], ["O", 0.3659, 0.4196, 0.5256], ["O", 0.3984, 0.9598, 0.5279], ["Al", 0.0263, 0.4462, 0.5188], ["O", 0.8304, 0.7331, 0.6863], ["Sr", 0.0007, 0.0176, 0.9183], ["Al", 0.735, 0.139, 0.5602], ["Al", 0.9801, 0.1648, 0.5143], ["O", 0.1443, 0.5452, 0.5368]]}, "definitions": "The barrier for holes is the channel's valence edge less the insulator's, and that for electrons is the insulator's conduction edge less the channel's. By our own rule, the glass's valence edge passes over one filled level for every 20 anions, which in oxides usually puts it 0.2 to 0.7 eV under the highest, and with nitrogen can put it further. Its conduction edge passes over up to as many empty levels that are spread over fewer than ten atoms.", "run_times": ["r²SCAN and HSE06 on the channel's crystal in our DFT code (8 atoms): 26 s on 16 vCPUs (Intel Xeon).", "melt, quench and vibrations of the glass with PET-MAD, 6 runs (120 atoms): 1,367 to 4,129 s each on 4 vCPUs (AMD EPYC, Intel Xeon).", "r²SCAN relaxation of the glass in our DFT code, 6 runs (120 atoms): 89 to 369 s each on 16 vCPUs (AMD EPYC, Intel Xeon).", "levels of the glass in our DFT code, once with HSE06 and twice with dielectric-dependent PBE0, 6 runs (120 atoms): 145 to 418 s each on 16 vCPUs (AMD EPYC, Intel Xeon).", "melt and quench of the insulator on the channel with PET-MAD, 10 runs (234 atoms): 518 to 1,430 s each on 16 vCPUs (AMD EPYC, Intel Xeon).", "r²SCAN relaxation of the stack in our DFT code, 10 runs (234 atoms): 110 to 267 s each on 16 vCPUs (Intel Xeon)."]}